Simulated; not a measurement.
{"formula": "AsP", "space_group": "C2/m", "property": "point defect", "of": {"defect": "N on P's site"}, "method": {"name": "r²SCAN+rVV10 supercell at one k-point, searched from several starting structures in PBEsol, corrected for its size, and set against HSE06's band edges", "program": "VASP 6.6.1, with our DFT code for the band edges and the permittivity, and pydefect 0.10.1 for the correction", "known_error": "This sort of defect wasn't checked systematically, but donors' levels deeper than 0.1 eV were 0.4 eV from measured ones on average, and anion vacancies' 0.6 eV; formation energies were 0.5 eV off for Schottky and Frenkel pairs, nearly all in halides, and a like calculation of neutral oxygen vacancies was 0.8 eV off; those tests had no host whose gap r²SCAN closes."}, "notes": ["Charges from +2 to −2 were calculated, in a supercell of 48 atoms whose images lie 11.0 Å apart. There, at one mean-value k-point, away from Γ, VASP relaxed 13 defect structures with PBEsol, and then, with r²SCAN+rVV10, the best at each charge that the defect held. A relaxation stops, often at its first step in the second functional, once it is predicted to gain under 4 meV more in the first or 8 meV in the second, and that gain is counted. One that runs out of steps may have up to 50 meV left. The size correction (after Kumagai and Oba) uses a static permittivity of 5.8 to 10.9 by axis, from our DFT code's perturbation theory with r²SCAN. That functional gives this crystal next to no gap, so the permittivity is a rough one, from a coarse k-mesh that avoids the points of high symmetry, and with the response to a field in HSE06.", "An electron that might trap itself beside it wasn't sought. Only the nearest neighbours are listed, so longer bonds may be left out."], "caution": "Some of these results are doubtful; see the notes after them.", "structure": {"cell": {"a": 10.958, "b": 3.417, "c": 5.94, "beta": 122.3}, "sites": [["As", "4i", 0.1722, 0, 0.338], ["P", "4i", 0.3127, 0, 0.143]], "relaxed_in": "r²SCAN+rVV10", "starting_structure": "a calculated one from the Alexandria database"}, "values": {"stable_charges": null, "transition_levels": null, "formation_energy_with_fermi_level_at_valence_band_top_eV": null, "formation_energy_with_fermi_level_in_mid_gap_eV": null}, "ground_state": {"method": "r²SCAN+rVV10", "program": "our DFT code", "energy_above_hull_meV_per_atom": 56, "magnetic_order": "none"}, "notes_on_the_results": {"notes": ["The band edges are HSE06's, by our DFT code, 0.3 eV apart. Aligned by the mean electrostatic potential, HSE06's valence-band top lies 0.17 eV below r²SCAN+rVV10's, and its conduction-band bottom 0.20 eV above r²SCAN+rVV10's, whose bands overlap by 0.10 eV with the supercell's settings. Since its bands meet or nearly do, r²SCAN+rVV10's edges needn't be the same states as HSE06's, so whatever rests on them is rough. Unless it is said below, a deep level stays put while those edges move, so its depth changes by that edge's shift.", "The defect's levels aren't settled, since at a charge of +2 the whole cell rearranged. Started from the same rearrangement, the perfect supercell gains nothing that matters in PBEsol, so the rearrangement is the defect's own, and reaches too far for this cell.", "The study goes on without counting those runs of the defect, so none of the numbers below is settled. That leaves no calculated state at a charge of +2, though one there may be stable. It may lie far lower, so any formation energy below may be far too high, and any charge beyond those that were calculated is a guess. The states that are counted give no level in the gap.", "At a charge of 0, it has 2 P at 1.80 Å and 1 As at 2.01 Å, where P had 2 P at 2.28 Å and 1 As at 2.37 Å, and lies 0.6 Å off the site.", "Formation energy, not settled: 2.46 eV with the Fermi level in mid-gap (2.46 eV at the valence-band top and 2.46 eV at the conduction-band bottom), under the conditions of growth that favour the defect most, with chemical potentials, counted from the elements at 0 K, of −1.03 eV for N and 0.00 eV for P, in equilibrium with N₂ gas at 1000 K and 1 bar and elemental P. These energies put the crystal 56 meV per atom above its competing phases of other formulas, so it is taken as level with them, which narrows the chemical potentials' range or fixes them.", "At a charge of +2 at least one starting structure didn't settle, or rearranged the whole cell, and is left out.", "The remaining notes are on the crystal's structure and ground state.", "Another structure of this formula, one from the Materials Project in space group C2/m too but with its atoms arranged differently, lies 31 meV per atom below the crystal.", "The ground state's bands, in r²SCAN+rVV10, touch or overlap only slightly, and that functional can close a real gap."]}, "run_times": {"this_property": ["Our DFT code, r²SCAN single point, 2 runs (4 atoms): 4 s (108 k-points) and 8 s (384 k-points) on 4 vCPUs (AMD EPYC).", "Our DFT code, r²SCAN single point (4 atoms, 2,304 k-points): 10 s on 16 vCPUs (AMD EPYC).", "Our DFT code, r²SCAN single point with band energies, 2 runs (4 atoms, 560 k-points): 8 s (bands at 614 k-points) and 15 s (bands at 2,242 k-points) on 16 vCPUs (AMD EPYC).", "Our DFT code, r²SCAN single point with band energies, 3 runs (4 atoms): from 7 s (225 k-points, bands at 4 k-points) to 11 s (560 k-points, bands at 30 k-points) on 4 vCPUs, summing to 27 s.", "Our DFT code, HSE06 single point with band energies, 4 runs (4 atoms, 189 k-points): from 63 s (bands at 5 k-points) to 99 s (bands at 11 k-points) on 16 vCPUs (Intel Xeon), summing to 5.5 min.", "Our DFT code, r²SCAN DFPT permittivity and Born charges with their ground state (4 atoms, 108 k-points): 3.5 min on 4 vCPUs (Intel Xeon).", "Our DFT code, HSE06 DFPT permittivity and Born charges with their ground state (4 atoms, 108 k-points): 27 min on 16 vCPUs (Intel Xeon).", "Our DFT code, r²SCAN DFPT Γ-point phonons with their ground state (4 atoms, 108 k-points): 15 s on 16 vCPUs (Intel Xeon).", "pydefect, finite-size charge corrections, 11 runs: 1 to 3 s each on 4 vCPUs (AMD EPYC), summing to 23 s.", "Its runs, timed or not, include those on the perfect crystal, and any on an element, but not those behind its hull of competing phases."]}}